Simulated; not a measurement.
{"formula": "SrAl2O4", "space_group": "P6_3", "property": "point defect", "of": {"defect": "Li on Sr's site", "site": ["Sr", "2b", "1/3", "2/3", 0.478]}, "method": {"name": "r²SCAN supercell at one k-point, searched from several starting structures in PBEsol, corrected for its size, and set against HSE06's band edges", "program": "VASP 6.6.1, with our DFT code for the band edges and the permittivity, and pydefect 0.10.1 for the correction", "known_error": "Twenty-four acceptors' levels were 0.26 eV from measured ones on average, and mostly too deep; formation energies were 0.5 eV off for Schottky and Frenkel pairs, nearly all in halides, and a like calculation of neutral oxygen vacancies was 0.8 eV off."}, "notes": ["Only the nearest neighbours are listed, so longer bonds may be left out.", "The remaining notes are on the crystal's structure and ground state.", "A real form can lie above another if it is made at high pressure or temperature. DFT can also misrank two forms, as r²SCAN puts rutile above anatase, and hcp Co above bcc.", "The gap in r²SCAN is typically 20 to 30% too narrow, by our tests."], "caution": "Some of these results are doubtful; see the notes after them.", "values": {"stable_charges": null, "transition_levels": null, "formation_energy_with_fermi_level_at_valence_band_top_eV": null, "formation_energy_with_fermi_level_in_mid_gap_eV": null}, "structure": {"cell": {"a": 8.905, "c": 8.401}, "sites": [["Sr", "2a", 0, 0, 0], ["Sr", "2b", "1/3", "2/3", 0.0163], ["Sr", "2b", "1/3", "2/3", 0.478], ["Al", "6c", 0.016, 0.3391, 0.3122], ["Al", "6c", 0.0201, 0.3364, 0.7045], ["O", "6c", 0.0935, 0.5514, 0.2397], ["O", "6c", 0.0948, 0.3677, 0.5079], ["O", "6c", 0.1113, 0.231, 0.2202], ["O", "6c", 0.2081, 0.418, 0.8214]], "relaxed_in": "r²SCAN", "starting_structure": "a calculated one from the Materials Project"}, "ground_state": {"method": "r²SCAN", "program": "our DFT code", "energy_above_hull_meV_per_atom": 7, "magnetic_order": "none"}, "notes_on_the_results": {"notes": ["Charges from +3 to −1 were calculated, in a supercell of 126 atoms whose images lie 12.2 Å apart. There, at one mean-value k-point, away from Γ, VASP relaxed 17 defect structures with PBEsol, and then, with r²SCAN, the best at each charge that the defect held. A relaxation stops, often at its first step in the second functional, once it is predicted to gain under 4 meV more in the first or 8 meV in the second, and that gain is counted. One that runs out of steps may have up to 50 meV left. The size correction (after Kumagai and Oba) uses a static permittivity of 10.0 to 10.1 by axis. Of three sites it is on the one that is lowest at a charge of −1, by 0.43 and 0.51 eV in PBEsol. Its other charges were started only there, and on another site its levels may differ.", "The band edges are HSE06's, by our DFT code, 5.8 eV apart. Aligned by the mean electrostatic potential, HSE06's valence-band top lies 0.81 eV below r²SCAN's, and its conduction-band bottom 0.21 eV above r²SCAN's, whose gap is 4.80 eV with the supercell's settings. Unless it is said below, a deep level stays put while those edges move, so its depth changes by that edge's shift.", "The defect's levels aren't settled, since at a charge of +3 and +1 the whole cell rearranged. Started from the same rearrangement, the perfect supercell gains nothing that matters in PBEsol, so the rearrangement is the defect's own, and reaches too far for this cell.", "The study goes on without counting those runs of the defect, so none of the numbers below is settled. That leaves no calculated state at a charge of +3, though one there may be stable. It may lie far lower, so any formation energy below may be far too high, and any charge beyond those that were calculated is a guess. As the Fermi level rises through the gap, the defect's charge goes from 0 to −1. (0/−1) lies 1.76 eV above the valence-band top and 4.07 eV below the conduction-band bottom: its hole traps itself on a single O (one with 2 Al and 1 Li neighbours). That comes from the closed shell's own orbital, counted from the band edge, which avoids the self-interaction that spreads such a carrier. This level moves with that edge, so HSE06's shift is no part of its depth. A missing state could only deepen the acceptor level.", "At a charge of −1, it has 3 O at 2.05 Å, where Sr had 6 O at 2.45 to 2.73 Å (of which 3 O are now 3.32 Å away), and lies 0.3 Å off the site. At a charge of 0 the defect has the trapped hole. 78% of its orbital is on one O, with 18% in all on two more O nearby. The first O's 2 bonds to Al, of 1.75 Å, lengthen by 0.08 Å, and its bond to Li, of 2.05 Å, lengthens by 0.22 Å.", "Formation energy, not settled: 0.66 eV with the Fermi level in mid-gap (1.82 eV at the valence-band top and −2.25 eV at the conduction-band bottom), under the conditions of growth that favour the defect most, with chemical potentials, counted from the elements at 0 K, of −2.88 eV for Li and −5.22 eV for Sr, in equilibrium with O₂ gas at 1000 K and 1 bar, solid Sr₃Al₄O₉ (structure by analogy), solid Sr₂Al₆O₁₁ from the Materials Project and solid LiAlO₂ from the Materials Project. Where the energy is below zero, the defect would form until it had moved the Fermi level.", "At a charge of 0 the defect can capture an electron from the conduction-band bottom, which frees 4.07 eV. Its luminescence isn't settled, since its levels aren't, so these numbers are only for information. The atoms then move, by 4.1 amu^½ Å in mass-weighted distance, and give 1.55 eV to phonons, so the emission peaks at 2.52 eV. Of that relaxation, 0.41 eV is the correction for the cell's size, mostly for the ions' polarisation beyond it. The motion and its forces are only those within the cell. By the forces that set off that motion, the phonons' mean energy is 66 meV, and so the Huang–Rhys factor is 24. That makes the band 0.75 eV wide at half its height in the cold, and 0.81 eV at 300 K. The two states' parabolas cross 1.0 eV up, which is the classical barrier to capture without light. Any error in HSE06's gap passes into these energies.", "At a charge of +3 and +1 at least one starting structure didn't settle, or rearranged the whole cell, and is left out.", "These further numbers aren't settled. A state at a charge of +1 isn't counted, since the whole cell rearranged. If it is counted, then by r²SCAN's own states, at +2, +1, 0 and −1, without the trapped one, the uncounted state at a charge of +1 misses being stable by 0.55 eV.", "The remaining notes are on the crystal's structure and ground state.", "The crystal lies 7 meV per atom above another structure of this formula, a measured one (COD 2002284) in space group P2_1."]}, "run_times": {"this_property": ["Our DFT code, r²SCAN single point (42 atoms, 3×3×3 k-mesh): 24 s on 4 vCPUs (AMD EPYC).", "Our DFT code, HSE06 single point (42 atoms, 3×3×3 k-mesh): 2.6 min on 16 vCPUs (AMD EPYC).", "Our DFT code, r²SCAN single point with band energies (42 atoms, 4×4×4 k-mesh, bands at 4 k-points): 15 s on 16 vCPUs (AMD EPYC).", "Our DFT code, r²SCAN DFPT Γ-point phonons, permittivity and Born charges with their ground state (42 atoms, 3×3×3 k-mesh, further k-points of its own for the field's response): 3.4 min on 16 vCPUs (AMD EPYC).", "pydefect, finite-size charge corrections, 25 runs: 2 to 6 s each on 4 vCPUs (AMD EPYC), summing to 82 s.", "Its runs, timed or not, include those on the perfect crystal, and any on an element, but not those behind its hull of competing phases."]}}